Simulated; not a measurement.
{"formula": "Na2MgZnF6", "space_group": "P2_1/c", "property": "effective masses", "method": {"name": "r²SCAN without spin–orbit coupling or phonons, as the bare bands' conductivity masses, averaged over each edge's carriers at 300 K", "program": "The DFT code and BoltzTraP2 26.3.1", "known_error": "We have no test on bands as narrow as its holes', whose masses depend strongly on the functional, and whose real carriers often hop as small polarons, while in our tests the electrons' masses of 12 semiconductors were 8% off HSE06's."}, "notes": ["A carrier's mass is the harmonic mean over directions.", "The distance to the next band is the least at one k-point, among the states within 0.1 eV of the edge.", "Values are capped at 50 mₑ. A heavier mass is only rough, and the interpolation's noise can make it far too light.", "The remaining notes are on the crystal's structure and ground state.", "The gap of a halide in r²SCAN is typically 25 to 35% too narrow, by our tests."], "values": {"electron_mass_mₑ": 0.55, "electron_density_of_states_mass_mₑ": 0.55, "effective_density_of_conduction_states_at_300_K_per_cm3": 1e+19, "conduction_bottom_at": "Γ", "distance_to_the_next_conduction_band_eV": 2.2, "hole_mass_mₑ": 25, "hole_masses_by_direction_mₑ": {"along b": 13, "at 14° from the normal to the ab plane": 34, "at 14° from a": "over 50"}, "hole_density_of_states_mass_mₑ": 28, "effective_density_of_valence_states_at_300_K_per_cm3": 3.7e+21, "valence_top_at": "Γ", "distance_to_the_next_valence_band_eV": 0.0}, "structure": {"cell": {"a": 5.342, "b": 5.535, "c": 9.342, "beta": 124.8}, "sites": [["Na", "4e", 0.2663, 0.0571, 0.7501], ["Mg", "2a", 0, 0, 0], ["Zn", "2d", 0.5, 0, 0.5], ["F", "4e", 0.1443, 0.0355, 0.2469], ["F", "4e", 0.2492, 0.7049, 0.0543], ["F", "4e", 0.3516, 0.1988, 0.053]], "relaxed_in": "r²SCAN", "starting_structure": "a calculated one from the Alexandria database"}, "ground_state": {"method": "r²SCAN", "program": "dft", "energy_above_hull_meV_per_atom": 2, "magnetic_order": "none"}, "notes_on_the_results": {"notes": ["Holes, whose edge lies at Γ: 13.3 mₑ along b, 34.0 at 14° from the normal to the ab plane and 64 at 14° from a, with a harmonic mean of 24.9. Their density-of-states mass, with all bands and valleys, is 27.7 mₑ. At the edge's own wavevector, the next band lies 0.01 eV lower. Among the states within 0.1 eV of the edge, that vertical distance falls to zero."]}, "run_times": {"this_property": ["r²SCAN single point with band energies, 5 runs (20 atoms, 36 k-points): from 6 s (bands at 74 k-points) to 33 s (bands at 320 k-points) on 16 vCPUs, summing to 73 s.", "BoltzTraP2, band interpolation and Boltzmann transport (20 atoms, 5 bands, 495 irreducible k-points): 5 s on 4 vCPUs (AMD EPYC).", "Together these used 20 vCPU-minutes."]}}